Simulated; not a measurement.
{"formula": "Cu2HfSeS2", "space_group": "C2/m", "property": "refractive index and optical absorption", "method": {"name": "r²SCAN by independent particles, moved to HSE06's gap, without excitons, local fields, phonons or spin–orbit coupling", "program": "dft", "known_error": "In our tests on 54 crystals with direct gaps over 1.2 eV, it missed the refractive index measured below the gap by 3% on average, while Abbe numbers were about a quarter too high, and absorption near the edge was often only half the measured."}, "notes": ["The onsets share the error of HSE06's gap. In our tests on nine compounds of Cu with an early transition metal, HSE06 was usually too wide, by 0.3 eV on average, and in two such oxides of Ag it was within 0.25.", "Coordinates of k are in the reciprocal axes of the conventional cell.", "The remaining notes are on the crystal's structure and ground state.", "r²SCAN puts Cu's and Ag's filled d levels too high, so such a compound's gap is typically 0.6 to 1.1 eV too narrow, and can close."], "caution": "Some of these results are doubtful; see the notes after them.", "structure": {"cell": {"a": 18.673, "b": 3.763, "c": 6.684, "beta": 97.37}, "sites": [["Cu", "4i", 0.0465, 0, 0.1638], ["Cu", "4i", 0.297, 0, 0.5253], ["Hf", "4i", 0.3467, 0, 0.9536], ["Se", "4i", 0.0851, 0, 0.8224], ["S", "4i", 0.2439, 0, 0.211], ["S", "4i", 0.4124, 0, 0.663]], "relaxed_in": "r²SCAN", "starting_structure": "a calculated one from the Open Quantum Materials Database"}, "values": {"refractive_index_at_long_wavelengths": 2.89, "electronic_permittivity": 8.36, "refractive_index_at_589_nm": 3.39, "refractive_index_at_589_nm_by_polarisation": {"at 40° from a": 3.26, "along b": 3.35, "at 47° from c": 3.55}, "birefringence_at_long_wavelengths": 0.084, "birefringence_at_589_nm": 0.284, "abbe_number": null, "onset_of_direct_absorption_at_1_per_μm_eV": 1.93, "onset_above_band_gap_eV": 0.44, "onset_of_direct_absorption_at_10_per_μm_eV": 2.45, "direct_absorption_at_589_nm_per_μm": 3.6, "efficiency_of_an_ideal_solar_cell_0.5_μm_thick_by_direct_absorption_percent": 20.4}, "ground_state": {"method": "r²SCAN", "program": "dft", "energy_above_hull_meV_per_atom": 24, "magnetic_order": "none"}, "notes_on_the_results": {"notes": ["Every transition is moved up by 0.79 eV, which makes the least direct gap 1.56 eV, as in HSE06. The band gap in HSE06 is 1.49 eV, and without phonons nothing is absorbed between the two.", "The transition across r²SCAN's least direct gap, at the zone-boundary point k = (0, 0, 0.5), is weak: its Kane energy 2|p|²/m is 0.04 eV, as a mean over polarisations. The first transition at that point whose mean Kane energy is 1 eV or more lies 1.30 eV higher.", "Direct absorption that is under 1 per μm, but can still matter in a thick piece, begins at the least direct gap of 1.56 eV.", "Some polarisation reaches 1 per μm at 1.77 eV, and at 1.98 eV all of them do, a spread of 0.20 eV. The first polarisation lies along b and the last at 30° from c, 90° apart.", "Up to 9 eV, the mean ε₂, smoothed by 0.1 eV, has peaks of 8.8 at 3.2 eV and 7.9 at 6.4 eV.", "Light of 589 nm lies above the direct gap, so the index there is the real part of a complex one, which we haven't tested and which can change fast with the wavelength. The mean index rises by 0.2587 from 656 to 486 nm, for an Abbe number of 9.2, which doesn't count, since the crystal absorbs at or near those wavelengths.", "Sunlight (AM1.5G) offers 29.3 mA/cm² above the band gap of 1.49 eV, of which a film 500 nm thick on a mirror, with no reflection at its front, absorbs 18.8 by direct transitions. With only the radiative loss of a perfect absorber with that gap, a film's efficiency would be 20.4%. That is as uncertain as the absorption near the edge.", "The shift exceeds the gap that it corrects, so the strength of the absorption near the edge is uncertain."]}, "run_times": {"this_property": ["HSE06 single point with band energies (12 atoms, 80 k-points, bands at 6 k-points): 89 s on 16 vCPUs (Intel Xeon).", "r²SCAN single point with independent-particle optics (12 atoms, 144 k-points, 72-point k-mesh for the optics, 148 bands, k·p interpolation between the k-points): 3.0 min on 4 vCPUs (Intel Xeon).", "r²SCAN single point with independent-particle optics (12 atoms, 144 k-points, 1 k-point for the optics, 28 empty bands): 83 s on 4 vCPUs (Intel Xeon).", "Together these used 41 vCPU-minutes."]}}